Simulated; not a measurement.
{"step": "Mo(N(CH3)2)4* → Mo(N(CH3)2)3* + N(CH3)2*", "face": "Mo₃Si(110)", "about": "Part of a network of reactions for the thermal atomic layer deposition of Mo3Si on itself. The slab was cut from the crystal at rev-vdW-DF2's lattice (a = 4.891 Å), and is 6.7 Å thick, with its lowest 44% of atoms held and Si outermost. In rev-vdW-DF2 it had the lowest surface energy of 15 endings of 5 low-index faces that aren't polar, each in its smallest cell, at chemical potentials midway between those of the film's equilibria with its two neighbouring solids. In rev-vdW-DF2's tests of this slab with Cl, CO and an adatom, a finer k-mesh than the energies' moved an energy of adsorption by up to 0.008 eV (0.5%), a wider cell (where the site was the same) by 0.005 eV (0.3%), and more held layers by 0.05 eV (3.1%), where the percentages are of those energies' mean size.", "method": "Plane-wave PAW DFT in our DFT code. rev-vdW-DF2 made the structures and vibrations, from starts that learned potentials proposed, and r²SCAN+rVV10, optB88-vdW and RPBE are single points on those structures. optB88-vdW is close kin to rev-vdW-DF2, so their agreement shows little, and RPBE has no dispersion, so it binds large fragments too weakly. A star marks what is adsorbed. Each fragment is alone in its cell on a clean face, where a film that grows is crowded and rough. Energies are electronic, with no zero-point energy unless they say so. The slab is Mo72Si36, with its lowest 48 atoms held, in a cell of 2.03 nm² by 27.5 Å, with a dipole correction. Its k-mesh is 2×2 shifted for structures and 2×2 shifted for energies, which are extrapolated from a Gaussian smearing of 0.2 eV. Each energy had a search for lower electronic states. rev-vdW-DF2's also tested for a magnet, and the other methods have spin only where it found one. Wavenumbers are with the slab held still, so by the reduced mass the stretch of a bond to one of its atoms is too low, by up to about half where that atom is much the lighter. Reactants and products are each at their lowest found, and apart, from runs that aren't among those timed here. For a metal complex that any cycle doses, a whole silane, H2, O2, O3 and N2O, that is only among the forms in which it lands from the gas. Free molecules and solids were relaxed in rev-vdW-DF2 too, in cells and meshes of their own, and each method has one cutoff for them and the slab. Atoms count as bonded within 1.22 times the sum of their covalent radii plus 0.1 Å, and hollows of different stacking aren't told apart.", "search": "The learned potential PET-MAD began 36 scans and 80 guesses with the bonds half made, and refined the lowest, which it also tried at 24 other places. Another learned potential climbed from 32 copies of the lowest tops. DFT tried 4 of the lowest paths, and a lower one may exist. Moves between sites and conformers are taken to be faster than the step. One calculator jumped between all these structures, which is the likely cause of any warning on its trajectory's energy.", "known_errors": ["Against 15 barriers of small molecules on Ru, Rh, Ir and NiAl, derived from measurements (three are those of functionals that match molecular beams, one of them RPBE), the mean absolute error was 0.41 eV (46% of the mean size) in rev-vdW-DF2, 0.50 (55%) in r²SCAN+rVV10, 0.35 (39%) in optB88-vdW and 0.16 (18%) in RPBE. On average rev-vdW-DF2 put the 7 from the gas 0.56 eV (77%) too low, the 5 splittings on the surface 0.29 eV (31%) too low and the 3 recombinations 0.28 eV (22%) too high. In rev-vdW-DF2, 29 differences between them of over 0.2 eV (0.87 on average) were 58% off, and 86% had the right sign. So rev-vdW-DF2 missed our pass mark (0.2 eV and 25%, with differences under 50% off and 85% right in sign). RPBE met it. Trends between faces are barely tested. No measured case had a halogen, a precursor or a large ligand, or was on Mo or a silicide.", "In all 26 whole reactions that were checked against tabulated enthalpies (of metal halides, carbonyls and RuO₄), all four methods put the way from the gaseous precursor to the film too far uphill, by a mean 1.6 to 1.9 eV a molecule (47% to 57% of the mean size). Their spread doesn't show this error, and how it's shared among the steps is unknown.", "A random 162 steps were searched again on PET-MAD alone, about three times as hard and from another seed. In rev-vdW-DF2 its top was over 0.1 eV lower (about 14% of a typical barrier) in 24, and that much higher in 11. Only 10 of the lower ones were converged saddles that lead to the products, and those were at most 0.5 eV lower.", "As a test of the program alone, VASP made r²SCAN+rVV10 single points on the same structures for 1099 steps of smaller fragments without spin. Its barriers differed from our DFT code's by a mean 0.004 eV (0.6% of their mean size), and by at most 0.03."], "outcome": "In DFT a rough band between a minimum of the reactants and one of the products showed no saddle above both, so the top is the highest minimum on it.", "top_above_the_reactants_eV": {"rev-vdW-DF2": 0.24, "r²SCAN+rVV10": 0.24, "optB88-vdW": 0.24, "RPBE": 0.52, "range": "0.28 eV, 90% of their mean size (0.00 eV without RPBE)"}, "top_above_the_free_molecule_eV": {"rev-vdW-DF2": -1.0, "r²SCAN+rVV10": -1.15, "optB88-vdW": -1.15, "RPBE": 0.44, "range": "1.59 eV, 170% of their mean size (0.15 eV without RPBE)", "signs": "differ, but only by RPBE's"}, "reaction_energy_eV": {"rev-vdW-DF2": -3.2, "r²SCAN+rVV10": -3.18, "optB88-vdW": -3.08, "RPBE": -1.55, "range": "1.65 eV, 60% of their mean size (0.12 eV without RPBE)", "signs": "agree"}, "rates": {"about": "By transition-state theory, at kT/h over the highest in free energy of the top and the two sides, with no tunnelling, diffusion or count of equivalent paths. Where two fragments meet, a constant is per site, and is to be multiplied by both coverages. The adsorbate's atoms vibrate harmonically on a rigid slab, with imaginary modes and those under 50 cm⁻¹ raised to that, which understates the entropy of what is loosely bound.", "°C": [200, 300, 400], "forward": {"rev-vdW-DF2_zero_point_change_to_the_top_eV": -0.02, "rev-vdW-DF2_prefactor_over_the_top_at_300_°C_per_s": "1.5e+13", "log10_rate_constant_per_s": {"rev-vdW-DF2": [10.7, 11.2, 11.6], "r²SCAN+rVV10": [10.8, 11.2, 11.6], "optB88-vdW": [10.7, 11.2, 11.6], "RPBE": [7.7, 8.7, 9.5], "range": [3.1, 2.5, 2.1], "range_without_RPBE": [0.1, 0.0, 0.0]}}, "backward": {"rev-vdW-DF2_zero_point_change_to_the_top_eV": -0.1, "rev-vdW-DF2_prefactor_over_the_top_at_300_°C_per_s": "9.1e+16", "log10_rate_constant_per_s": {"rev-vdW-DF2": [-18.9, -12.4, -7.9], "r²SCAN+rVV10": [-18.5, -12.2, -7.7], "optB88-vdW": [-17.5, -11.3, -6.9], "RPBE": [-4.3, -0.4, 2.4], "range": [14.6, 12.0, 10.3], "range_without_RPBE": [1.4, 1.1, 1.0]}}, "from_the_gas": {"about": "Of an ideal gas that is trapped at every collision, and then either leaves or takes this step, on 15 sites a nm².", "collisions_per_site_and_s_at_10_Pa": [4900.0, 4400.0, 4100.0], "log10_chance_per_collision": {"rev-vdW-DF2": [0.0, 0.0, 0.0], "r²SCAN+rVV10": [0.0, 0.0, 0.0], "optB88-vdW": [0.0, 0.0, 0.0], "RPBE": [-10.2, -9.0, -8.2], "range": [10.2, 9.0, 8.2], "range_without_RPBE": [0.0, 0.0, 0.0]}}}, "in_rev-vdW-DF2": {"apart": {"Mo(N(CH3)2)4*": "no bond to the slab", "Mo(N(CH3)2)3*": "Mo to 3 Mo and 1 Si; N to 1 Mo (×2)", "N(CH3)2*": "N to 1 Mo and 1 Si"}, "along_the_path": {"before": {"eV_against_the_top_on_the_structures_mesh": 0.0, "parting_Mo1–N15_Å": 1.95, "bonded": "no bond to the slab"}, "top": {"eV_against_the_top_on_the_structures_mesh": 0.0, "parting_Mo1–N15_Å": 1.95, "bonded": "no bond to the slab"}, "after": {"eV_against_the_top_on_the_structures_mesh": -2.66, "parting_Mo1–N15_Å": 3.97, "bonded": "Mo to 3 Mo and 1 Si; N to 1 Si; N to 1 Mo (×2)"}}, "at_the_top": {"bonds_to_the_slab_Å": "none, and the nearest contact is 2.65 Å", "own_bonds_Å": {"Mo1–N6": 1.95, "C2–N6": 1.46, "N6–C7": 1.46, "Mo1–N15": 1.95, "C11–N15": 1.46, "N15–C16": 1.45, "Mo1–N24": 1.93, "C20–N24": 1.46, "N24–C25": 1.46, "Mo1–N33": 1.92, "C29–N33": 1.46, "N33–C34": 1.45}, "bader_charge_e": 0.47, "bader_charges_e": {"Mo1": 1.92, "C2": 0.34, "N6": -1.07, "C7": 0.33, "C11": 0.32, "N15": -1.09, "C16": 0.32, "C20": 0.32, "N24": -1.06, "C25": 0.32, "C29": 0.32, "N33": -1.04, "C34": 0.3}, "work_function_eV": {"clean": 4.7, "with_it": 3.25}, "moment_of_the_cell_μB": 0.64, "largest_move_of_a_slab_atom_Å": 0.02, "wavenumbers_cm-1": "16 31 38 41 54 58 64 71 85 96 105 113 121 129 130 147 155 171 186 191 195 203 213 219 225 232 249 265 277 300 321 330 338 346 359 539 550 565 574 908 920 924 934 1017 1018 1029 1029 1040 1042 1045 1056 1083 1086 1093 1106 1121 1130 1139 1143 1220 1224 1225 1229 1361 1370 1377 1387 1391 1395 1398 1404 1407 1409 1413 1416 1417 1421 1422 1427 1428 1432 1435 1439 1444 1446 1448 1458 2741 2819 2862 2867 2872 2877 2886 2888 2901 2906 2907 2908 2912 2920 2932 2935 2972 2985 3013 3014 3016 3024 3031 3036", "structure_Å": "Mo1 0.00 0.00 4.10; C2 -0.67 0.03 7.09; H3 -1.65 -0.28 6.70; H4 -0.82 0.92 7.74; H5 -0.28 -0.78 7.74; N6 0.25 0.32 6.01; C7 1.59 0.65 6.50; H8 2.28 0.84 5.67; H9 1.56 1.57 7.12; H10 2.00 -0.17 7.12; C11 0.06 2.78 2.93; H12 0.41 3.50 3.69; H13 -1.03 2.67 3.02; H14 0.26 3.20 1.93; N15 0.72 1.48 3.06; C16 2.16 1.55 2.89; H17 2.64 0.61 3.21; H18 2.59 2.38 3.46; H19 2.42 1.69 1.82; C20 -0.17 -2.96 4.19; H21 -1.16 -2.66 4.56; H22 -0.32 -3.68 3.36; H23 0.36 -3.49 5.00; N24 0.59 -1.80 3.72; C25 1.93 -2.18 3.28; H26 1.85 -2.96 2.50; H27 2.53 -2.58 4.12; H28 2.45 -1.33 2.82; C29 -2.79 0.95 4.53; H30 -2.24 1.56 5.25; H31 -3.60 0.42 5.06; H32 -3.26 1.62 3.79; N33 -1.90 0.00 3.86; C34 -2.60 -0.80 2.87; H35 -3.48 -1.31 3.31; H36 -2.99 -0.16 2.03; H37 -1.93 -1.55 2.44"}}, "notes": ["Mo(N(CH3)2)4* is taken as it lands from the gas, with no full bond from its Mo to the slab. A form with one may be much lower, and may be the one in which it lands on another face.", "Whatever has over nine atoms other than H is in a wider cell than the rest. Each energy is taken against its own cell's clean slab."], "run_times": ["a search for a fragment's poses with the learned potential PET-MAD (145 atoms): 2,287 s on 16 vCPUs (AMD EPYC).", "a search for a step's saddles with the learned potential PET-MAD (145 atoms): 6,906 s on 16 vCPUs (AMD EPYC).", "rev-vdW-DF2 search for a saddle and its ends in our DFT code, with the learned potential PET-MAD choosing the steps, 2 runs (145 atoms): 1,281 to 15,334 s each on 16 vCPUs (AMD EPYC).", "rev-vdW-DF2 relaxation of a slab in our DFT code (108 atoms): 55 s on 16 vCPUs (AMD EPYC).", "rev-vdW-DF2 single point on a slab in our DFT code, with a search for lower electronic states, 3 runs (108 to 145 atoms): 47 to 883 s each on 16 vCPUs (AMD EPYC, Intel Xeon).", "r²SCAN+rVV10 single point on a slab in our DFT code, with a search for lower electronic states, 2 runs (108 to 145 atoms): 133 to 925 s each on 16 vCPUs (AMD EPYC, Intel Xeon).", "optB88-vdW single point on a slab in our DFT code, with a search for lower electronic states, 2 runs (108 to 145 atoms): 56 to 414 s each on 16 vCPUs (AMD EPYC).", "RPBE single point on a slab in our DFT code, with a search for lower electronic states, 2 runs (108 to 145 atoms): 42 to 678 s each on 16 vCPUs (AMD EPYC, Intel Xeon).", "searches for saddles and their ends with a learned potential, and not DFT (145 atoms): 25 s on one shared H100.", "rev-vdW-DF2 force constants of an adsorbate by finite differences in our DFT code, 7 runs (145 atoms): 2,098 to 6,995 s each on 16 vCPUs (AMD EPYC, Intel Xeon)."]}